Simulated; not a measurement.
{"formula": "Rb2NaNp3S8", "space_group": "Pc", "property": "Mössbauer parameters", "of": {"nucleus": "237Np"}, "method": {"name": "r²SCAN+rVV10", "program": "dft", "known_error": "In our tests its isomer shifts missed 6 measured ones by 6 mm/s on average, of a range of 92."}, "notes": ["The parameters are for atoms at rest. They are calculated with harder PAW data than usual. Velocities are for the γ ray of 59.54 keV. The coupling is eQVzz, for the ground level's tabulated quadrupole moment Q of +3886 mb (Stone, IAEA, INDC(NDS)-0833, 2021). A site's number counts its element's sites in the structure's order.", "The isomer shift is against NpAl₂, from the density at the nucleus by a straight line that is fitted to the measured shifts of 6 sites. So few sites, of which only one is in a metal, make the known error itself unsure. The one of Np(VI) was missed by 16 mm/s when it was left out of the fit. We haven't compared this nucleus's calculated couplings with measured ones.", "Spin–orbit coupling is left out, which can move the gradients at and beside Np. In our tests it moved some heavy elements' by next to nothing, and Bi's in Bi₂Se₃ by over half.", "The gradients are those of the magnetic state, whose order, uneven filling of the orbitals or slight distortion can give a site a gradient or an asymmetry that the structure's symmetry forbids.", "The remaining notes are on the crystal's structure and ground state.", "A partly filled 5f shell has several states in r²SCAN, and a calculation can end in one that is up to 0.1 eV per atom above the lowest, with another gap and another ranking of the magnetic orders. An order of the 5f electrons can distort a crystal far more here than it really does: in our tests it strained a cubic one by 3.5%.", "The ground state's moments on neptunium are the spins alone, without the orbital moments that spin–orbit coupling brings. The real moments on neptunium, and their order, may be quite different, or they may vanish.", "r²SCAN puts the filled 5f levels of neptunium too high and the empty ones too low, so the real gap may be much wider than r²SCAN's.", "r²SCAN+rVV10 can choose the wrong magnetic order, or give one to a crystal that really has none."], "caution": "The crystal's structure or ground state is in some doubt; see the notes after the results.", "structure": {"cell": {"a": 8.088, "b": 8.027, "c": 13.892, "beta": 106.55}, "sites": [["Rb", "2a", 0, 0.2484, 0], ["Rb", "2a", 0.0046, 0.2514, 0.3394], ["Na", "2a", 0.5117, 0.2517, 0.421], ["Np", "2a", 0.4887, 0.2476, 0.9145], ["Np", "2a", 0.4963, 0.0031, 0.6671], ["Np", "2a", 0.4965, 0.4982, 0.6673], ["S", "2a", 0.3092, 0.2532, 0.7173], ["S", "2a", 0.3128, 0.0086, 0.9742], ["S", "2a", 0.3148, 0.4877, 0.978], ["S", "2a", 0.3175, 0.2574, 0.2105], ["S", "2a", 0.6783, 0.2597, 0.6295], ["S", "2a", 0.6781, 0.4815, 0.8555], ["S", "2a", 0.6795, 0.0149, 0.8588], ["S", "2a", 0.6809, 0.2516, 0.1141]], "relaxed_in": "r²SCAN+rVV10", "starting_structure": "a calculated one from the Alexandria database"}, "values": {"sites": {"Np1": {"isomer_shift_mm_per_s": -4, "quadrupole_coupling_mm_per_s": null}, "Np2": {"isomer_shift_mm_per_s": -4, "quadrupole_coupling_mm_per_s": null}, "Np3": {"isomer_shift_mm_per_s": -17, "quadrupole_coupling_mm_per_s": null}}, "mean_isomer_shift_mm_per_s": -8}, "ground_state": {"method": "r²SCAN+rVV10", "program": "dft", "energy_above_hull_meV_per_atom": 83, "magnetic_order": "ferromagnetic", "kind_of_order_is_decided_in_this_method": false}, "notes_on_the_results": {"notes": ["At Np1 the calculation gives a quadrupole coupling eQVzz of +43.24 mm/s, from Vzz = +22.1 at 65° to its shortest bond (to S) and η = 0.45, with Vzz in 10²¹ V/m².", "At Np2 the calculation gives a quadrupole coupling eQVzz of +41.90 mm/s, from Vzz = +21.4 at 69° to its shortest bond (to S) and η = 0.49, with Vzz in 10²¹ V/m².", "At Np3 the calculation gives a quadrupole coupling eQVzz of +36.96 mm/s, from Vzz = +18.9 at 63° to its shortest bond (to S) and η = 0.46, with Vzz in 10²¹ V/m².", "No quadrupole coupling is given as a value, since the f shell may be partly filled, and this calculation can't be relied on for which of its orbitals are filled.", "No hyperfine field is given, since at Np it usually comes mostly from the 5f electrons' orbital moment, which needs spin–orbit coupling.", "The remaining notes are on the crystal's structure and ground state.", "The crystal's relaxation began in space group R3m with 14 atoms in the primitive cell, and didn't keep that symmetry.", "The magnetic order is undecided, since an order that lay near or below parallel spins in rougher runs has no final run on this structure."]}, "run_times": {"this_property": ["r²SCAN+rVV10 single point with electric field gradients, with its SCF unconverged, 2 runs (28 atoms, 48 k-points, spin-polarised, 800 eV cutoff): 37 to 66 min each on 32 vCPUs (Intel Xeon).", "r²SCAN+rVV10 single point with electric field gradients (28 atoms, 48 k-points, spin-polarised, 800 eV cutoff): 2.4 h on 32 vCPUs (Intel Xeon).", "Together these used 131 vCPU-hours."]}}